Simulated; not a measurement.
{"formula": "Sr2ScF7", "space_group": "P2_1/c", "property": "vacancy", "of": {"defect": "Sc vacancy", "charge": 0}, "method": {"name": "r²SCAN supercell, relaxed in a fixed cell", "program": "dft", "known_error": "In 25 pure metals the vacancy's energy was 0.3 eV from the measured one on average and up to 1.1 eV off, and five vacancies other than O's in compounds with a gap were 0.2 to 1.1 eV too low; no alloy or metallic compound was checked, and of magnetic compounds only two oxides, whose O vacancies were 0.3 and 0.9 eV too high."}, "notes": ["It is in a supercell of 120 atoms that repeats every 9.9 Å.", "In the compound the chemical potential of Sc is at most its element's, and wherever it is lower, the vacancy costs less by as much.", "Only the neutral defect was calculated, though in a crystal with a gap a charged one may cost less.", "The remaining notes are on the crystal's structure and ground state.", "The gap of a halide in r²SCAN is typically 25 to 35% too narrow, by our tests."], "caution": "Some of these results are doubtful; see the notes after them.", "structure": {"cell": {"a": 5.426, "b": 12.186, "c": 8.233, "beta": 90.52}, "sites": [["Sr", "4e", 0.2369, 0.0618, 0.3238], ["Sr", "4e", 0.2366, 0.7204, 0.4469], ["Sc", "4e", 0.2791, 0.1257, 0.7854], ["F", "4e", 0.0156, 0.2457, 0.3048], ["F", "4e", 0.0166, 0.1048, 0.5918], ["F", "4e", 0.2029, 0.5381, 0.2893], ["F", "4e", 0.2067, 0.138, 0.0275], ["F", "4e", 0.3808, 0.574, 0.6279], ["F", "4e", 0.4905, 0.2309, 0.2963], ["F", "4e", 0.4908, 0.1051, 0.5762]], "relaxed_in": "r²SCAN", "starting_structure": "a calculated one from the Materials Project"}, "values": {"formation_energy_with_its_atom_put_in_its_element_eV": 19.12, "the_same_with_no_atom_moved_eV": 20.51, "element_as": "hcp Sc (space group P6_3/mmc, ferromagnetic in r²SCAN, unlike the real metal; the moments lower that metal by about 40 meV per Sc atom)", "change_of_net_moment_muB": 1.0}, "ground_state": {"method": "r²SCAN", "program": "dft", "energy_above_hull_meV_per_atom": 0, "magnetic_order": "none"}, "notes_on_the_results": {"notes": ["Relaxing moves the nearest atoms: 7 F by between 0.97 Å inwards and 1.48 Å outwards. The distances that shorten by 0.4 Å or more, to under 3.6 Å, are 1 F–Sc from 3.71 to 2.11 Å, 3 F–Sr from 3.20 to 2.70 Å, 1 F–Sr from 3.19 to 2.77 Å, 1 F–Sr from 4.22 to 3.17 Å, 1 F–Sr from 4.03 to 3.38 Å, 1 F–Sr from 4.03 to 3.48 Å and 11 more, which may include new bonds.", "The crystal's gap in r²SCAN is 7.18 eV, and the vacancy leaves 4.0 electrons in it, about 0.3 eV above the valence band, and 1.0 empty states in it, about 1.8 eV above the valence band, and 2.0 empty states in it, about 2.2 eV above the valence band. Further filled levels lie up to about 0.2 eV above the valence band.", "Many real oxides, nitrides and halides trap a hole on one or two anions beside a cation's vacancy, and a functional without exact exchange tends to spread it. So such a vacancy's empty levels may lie much deeper in the gap, and nothing here shows that it is a shallow acceptor.", "A learned potential (PET-OMat) gave DFT its first guess. It also pushed the atoms around this vacancy to look for other minima, and the lowest that it reached in that way led DFT to a higher form. Eight further starting structures for DFT had a new bond between two of the vacancy's anions, or one anion moved into the empty site. One of the first kind gave the lowest form. Also relaxed: the same site from a starting structure with an anion in the empty site, 0.14 eV higher (its largest move is F's 1.57 Å, its shortest new contact is F–F at 1.65 Å and its highest filled level lies about 0.4 eV above the valence band); the same site from its first guess, 0.25 eV higher (its largest move is F's 1.44 Å and its shortest new contact is F–F at 1.99 Å); the same site from a starting structure with bonded anions, 0.30 eV higher (its largest move is F's 1.37 Å, its shortest new contact is F–F at 1.63 Å and its highest filled level lies about 0.3 eV above the valence band); the same site from a pushed guess, 0.46 eV higher; the same site from a starting structure with an anion in the empty site, 0.63 eV higher."]}, "run_times": {"this_property": ["The learned potential PET-OMat, relaxations of a supercell with a vacancy (119 atoms, 1 defect position): 2.5 min on 16 vCPUs (AMD EPYC).", "r²SCAN relaxation in a fixed cell, 23 runs (4 k-points): from 42 s (120 atoms, 6 steps) to 4.0 min (119 atoms, spin-polarised, 16 steps) on 16 vCPUs (AMD EPYC), summing to 52 min.", "r²SCAN single point, 30 runs: from 11 s (40 atoms, 36 k-points) to 2.2 min (119 atoms, 12 k-points, spin-polarised) on 16 vCPUs (AMD EPYC), summing to 33 min.", "r²SCAN single point (40 atoms, 12 k-points): 12 s on 4 vCPUs (Intel Xeon).", "Together these used 23 vCPU-hours.", "Its runs, timed or not, include those on the perfect crystal, but not any shared ones behind its element's energy."]}}